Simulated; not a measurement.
{"material": "amorphous Co₆₆B₂₂Ta₁₂", "nominal_atomic_percent": {"B": 22.0, "Co": 66.0, "Ta": 12.0}, "how_its_cells_were_made": "The learned potential PET-OMat-S 1.0 cooled 4 melts of about 100 atoms (starting temperature 3400 to 4100 K) at 94 to 110 K/ps, with its pressure corrected to DFT's, to 45% of their starting temperature, and then to 300 K in a few ps. VASP, in r²SCAN at one k-point, with collinear spin from a ferromagnetic start, then relaxed each glass's atoms and volume at 0 K. So fast a quench leaves more disorder than a real glass has, and the composition may really crystallise or unmix.", "cell": "Number 2 of 4. One cell's values scatter about the glass's.", "atoms_in_the_cell": {"B": 22, "Co": 66, "Ta": 12}, "structure": {"method": "A learned potential's quench, relaxed in r²SCAN by VASP.", "cubic_cell_side_angstrom": 10.136, "positions_angstrom": {"B": [[2.22, 4.38, 7.66], [5.42, 6.67, 1.46], [7.25, 6.6, 5.81], [0.96, 0.63, 9.88], [3.33, 3.43, 8.83], [9.92, 0.85, 6.6], [3.59, 10.12, 2.21], [7.79, 0.35, 4.27], [0.63, 8.95, 9.84], [0.39, 1.99, 2.85], [6.28, 9.42, 0.36], [5.75, 2.38, 0.55], [8.76, 4.57, 2.55], [3.46, 8.63, 9.58], [8.71, 7.37, 4.76], [8.41, 7.01, 0.89], [5.65, 3.88, 4.45], [4.84, 8.89, 5.17], [5.88, 3.65, 1.65], [2.55, 6.21, 8.13], [1.63, 6.52, 2.3], [3.54, 1.68, 5.29]], "Co": [[0.05, 8.99, 5.71], [0.72, 1.76, 8.14], [7.08, 3.58, 3.15], [4.56, 0.78, 0.66], [3.42, 6.3, 1.4], [6.0, 8.55, 6.83], [2.3, 9.64, 0.66], [6.96, 1.09, 9.85], [4.95, 2.26, 8.7], [0.84, 7.71, 7.54], [9.27, 3.62, 8.99], [4.23, 4.85, 7.57], [6.64, 7.44, 9.96], [7.11, 5.48, 1.53], [9.36, 3.13, 3.9], [5.14, 2.66, 6.24], [2.35, 4.28, 2.15], [1.87, 2.41, 4.14], [9.67, 1.02, 4.64], [0.55, 5.44, 8.29], [0.65, 7.51, 3.85], [1.91, 7.37, 9.7], [2.96, 6.23, 3.82], [4.98, 9.58, 8.83], [8.07, 5.58, 9.34], [6.62, 6.14, 3.84], [1.34, 3.26, 9.86], [8.52, 1.34, 2.4], [4.1, 0.17, 6.59], [4.82, 7.84, 3.41], [6.31, 6.38, 7.77], [10.08, 6.36, 5.9], [6.31, 0.9, 7.42], [4.61, 8.52, 1.05], [9.44, 7.49, 9.32], [6.23, 4.82, 6.04], [3.71, 7.78, 7.44], [2.84, 1.5, 9.41], [9.39, 1.56, 10.12], [3.61, 0.05, 4.14], [8.85, 6.61, 2.81], [3.91, 3.17, 0.74], [1.98, 1.8, 1.58], [4.77, 6.7, 5.52], [2.19, 5.95, 6.24], [2.84, 2.46, 7.12], [8.44, 1.74, 7.88], [4.86, 4.98, 2.75], [2.68, 8.26, 2.61], [1.71, 0.74, 5.8], [8.08, 10.03, 6.25], [8.45, 5.06, 7.09], [6.85, 3.52, 8.0], [8.41, 5.06, 4.75], [5.9, 0.55, 5.03], [6.9, 7.92, 2.12], [8.86, 9.05, 3.37], [2.7, 5.06, 9.73], [7.39, 9.19, 8.59], [0.4, 8.0, 1.49], [4.36, 6.85, 9.4], [6.89, 8.38, 4.68], [8.44, 7.77, 6.99], [7.67, 3.23, 0.69], [9.65, 9.77, 8.35], [9.96, 3.25, 1.52]], "Ta": [[7.51, 2.49, 5.42], [0.15, 5.51, 0.79], [2.5, 8.31, 5.3], [8.61, 9.44, 0.82], [4.42, 2.33, 3.12], [3.42, 4.16, 5.11], [0.38, 3.46, 6.33], [1.1, 9.98, 3.12], [0.73, 4.97, 3.86], [5.51, 4.78, 9.84], [6.21, 0.15, 2.56], [2.1, 9.75, 7.99]]}}, "density": {"method": "The volume that VASP's r²SCAN gave after the learned potential's quench.", "known_error": "Against 31 measured amorphous metals it was 3% high on average, and its root-mean-square error in a change was 9%.", "g_per_cm3": 10.0}}